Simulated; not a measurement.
{"formula": "CuAuGa2Te4", "space_group": "I-4", "property": "refractive index and optical absorption", "method": {"name": "r²SCAN+rVV10 by independent particles, moved to HSE06's gap, without excitons, local fields, phonons or spin–orbit coupling", "program": "dft", "known_error": "In our tests on 54 crystals with direct gaps over 1.2 eV, it missed the refractive index measured below the gap by 3% on average, while Abbe numbers were about a quarter too high, and absorption near the edge was often only half the measured."}, "notes": ["The onsets share the error of HSE06's gap. In our tests on 80 compounds of Cu or Ag, HSE06 missed the measured gap by 0.35 eV on average, and was usually too narrow.", "The remaining notes are on the crystal's structure and ground state.", "The ground state's two gaps alone don't show whether spin–orbit coupling has inverted the bands.", "r²SCAN+rVV10 puts Cu's and Ag's filled d levels too high, so such a compound's gap is typically 0.6 to 1.1 eV too narrow, and can close.", "With spin–orbit coupling a gap in r²SCAN+rVV10 is usually too narrow, unless the bands are inverted, so it needn't be nearer the real one than the gap without."], "caution": "Some of these results are doubtful; see the notes after them.", "values": {"refractive_index_at_long_wavelengths": 3.39, "electronic_permittivity": 11.5, "refractive_index_at_589_nm": 4.34, "refractive_index_at_589_nm_by_polarisation": {"across c": 4.39, "along c": 4.24}, "birefringence_at_long_wavelengths": 0.005, "birefringence_at_589_nm": 0.146, "abbe_number": null, "onset_of_direct_absorption_at_1_per_μm_eV": 0.96, "onset_above_band_gap_eV": 0.04, "onset_of_direct_absorption_at_10_per_μm_eV": 1.9, "direct_absorption_at_589_nm_per_μm": 24, "efficiency_of_an_ideal_solar_cell_0.5_μm_thick_by_direct_absorption_percent": 28.5}, "structure": {"cell": {"a": 6.107, "c": 12.09}, "sites": [["Cu", "2a", 0, 0, 0], ["Au", "2c", 0, 0.5, 0.25], ["Ga", "2b", 0, 0, 0.5], ["Ga", "2d", 0, 0.5, 0.75], ["Te", "8g", 0.2388, 0.2494, 0.8797]], "relaxed_in": "r²SCAN+rVV10", "starting_structure": "a calculated one from the Open Quantum Materials Database"}, "ground_state": {"method": "r²SCAN+rVV10", "program": "dft", "energy_above_hull_meV_per_atom": 22, "magnetic_order": "none"}, "notes_on_the_results": {"notes": ["Every transition is moved up by 0.54 eV, which makes the least direct gap 0.92 eV, as in HSE06. That is also its band gap.", "The transition across r²SCAN+rVV10's least direct gap, at Γ, is allowed: its Kane energy 2|p|²/m is 3.16 eV, as a mean over polarisations (0.00 across c and 9.5 along c). Another strong transition lies only 0.03 eV higher, and isn't counted.", "The polarisations' onsets lie close together: their spread, from where one reaches 1 per μm to where all do, is 0.03 eV.", "Up to 8 eV, the mean ε₂, smoothed, has peaks of 13 at 2.3 eV and 12 at 4.0 eV.", "Light of 589 nm lies above the direct gap, so the index there is the real part of a complex one, which we haven't tested and which can change fast with the wavelength. The mean index doesn't rise from 656 nm to 486, where it is 4.14 and 3.24, so it has no Abbe number.", "Sunlight (AM1.5G) offers 52.1 mA/cm² above the band gap of 0.92 eV, of which a film 500 nm thick on a mirror, with no reflection at its front, absorbs 49.3. With only the radiative loss of a perfect absorber with that gap, a film's efficiency would be 28.5%. That is as uncertain as the absorption near the edge.", "The shift exceeds the gap that it corrects, so the strength of the absorption near the edge is uncertain.", "Spin–orbit coupling, which is left out, narrows the least direct gap by 0.26 eV, and may move the onsets by as much."]}, "run_times": {"this_property": ["HSE06 single point with band energies (8 atoms, 75 k-points, bands at 2 k-points): 39 s on 16 vCPUs (AMD EPYC).", "HSE06 single point (8 atoms, 75 k-points): 55 s on 16 vCPUs (AMD EPYC).", "r²SCAN+rVV10 single point with independent-particle optics, 2 runs (8 atoms, 128 k-points): 89 s (1 k-point for the optics, 11 empty bands) and 3.7 min (41 empty bands) on 4 vCPUs.", "Together these used 46 vCPU-minutes."]}}